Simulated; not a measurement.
{"formula": "La3Mg3Ni2", "space_group": "C2/m", "property": "relaxed structure and formation energy", "method": {"name": "r²SCAN", "program": "dft", "known_error": "On alloys and other crystals with few anions or none in our tests, it missed measured formation enthalpies by 0.05 eV per atom and volumes by 1.5% on average. Its competing phases and elements may have used one too. Put on one zero, their energies agreed within 0.13 meV per atom in nine of ten, but about one magnetic run in fifty ended in another state."}, "notes": ["A learned potential took the relaxation's first steps, and DFT finished it. No distortion of lower symmetry was looked for, except any that an order of spins or orbitals brings, so the crystal may be unstable against one.", "The hull is built from a list of measured and predicted phases of these elements, in the same method. Most of those were relaxed by a learned potential and then loosely by DFT, which in a few left the potential's cell as it was.", "In our tests the cohesive energies of 22 transition metals missed by 0.4 eV per atom on average, and a compound carries its elements' errors in proportion.", "The states at the Fermi level are averaged over about 0.1 eV.", "A label such as La1 counts that element's sites, in the structure's order.", "The formation energy is relative to double hcp La, hcp Mg and ferromagnetic fcc Ni.", "Our list of phases has no other structure of this formula, so none was compared."], "values": {"formation_energy_eV_per_atom": -0.19, "energy_above_hull_meV_per_atom": 22, "cohesive_energy_eV_per_atom": 3.47, "band_gap_eV": 0.0, "states_at_fermi_level_per_eV_per_atom": 0.72, "unenhanced_sommerfeld_coefficient_mJ_per_K2_per_mol_of_atoms": 1.69, "density_g_per_cm3": 4.99, "volume_Å3_per_atom": 25.24, "magnetic_order": "none", "dimensions_of_bonding": 3, "is_polar": false, "nearest_neighbours_Å": {"Mg–Ni": 2.64, "La–Ni": 2.68, "La–Mg": 3.35, "Mg–Mg": 3.45}, "neighbours": {"La1": "8 Mg (4 at 3.35 and 4 at 3.47 Å), 2 Ni at 3.69 Å and 4 La (2 at 3.84 and 2 at 3.89 Å)", "La2": "4 Ni (1 at 2.68, 1 at 2.73 and 2 at 3.24 Å, the nearest two 145° apart), 7 Mg at 3.42 to 3.69 Å and 4 La (2 at 3.80, 1 at 3.84 and 1 at 3.89 Å)", "Mg1": "4 Mg (2 at 3.45 and 2 at 3.62 Å) and 8 La (4 at 3.47 and 4 at 3.69 Å) [cuboctahedron]", "Mg2": "3 Ni (2 at 2.64 and 1 at 2.66 Å), 7 La at 3.35 to 3.55 Å and 2 Mg at 3.45 and 3.62 Å", "Ni": "3 Mg (2 at 2.64 and 1 at 2.66 Å), 5 La (2 at 2.68 to 2.73, 2 at 3.24 and 1 at 3.69 Å) and 2 Ni at 2.86 Å"}, "lowest_mixture_of_other_formulas": [{"formula": "La2MgNi2", "space_group": "P4/mbm", "share_of_atoms": 0.531, "formation_energy_eV_per_atom": -0.248, "structure_is_from": "the Materials Project"}, {"formula": "LaMg3", "space_group": "Fm-3m", "share_of_atoms": 0.35, "formation_energy_eV_per_atom": -0.152, "structure_is_from": "the Materials Project"}, {"formula": "La12MgNi6", "space_group": "Im-3", "share_of_atoms": 0.119, "formation_energy_eV_per_atom": -0.224, "structure_is_from": "Alexandria"}], "energy_above_that_mixture_meV_per_atom": 22}, "structure": {"cell": {"a": 17.125, "b": 4.629, "c": 5.166, "beta": 99.55}, "sites": [["La", "2a", 0, 0, 0], ["La", "4i", 0.1703, 0, 0.5868], ["Mg", "2d", 0, 0.5, 0.5], ["Mg", "4i", 0.3571, 0, 0.9429], ["Ni", "4i", 0.2182, 0, 0.1075]], "relaxed_in": "r²SCAN", "before_relaxation": {"source": "a calculated one from the Alexandria database", "space_group": "C2/m", "cell": {"a": 17.294, "b": 4.538, "c": 5.237, "beta": 99.81}, "sites": [["La", "2a", 0, 0, 0], ["La", "4i", 0.1687, 0, 0.5944], ["Mg", "2d", 0, 0.5, 0.5], ["Mg", "4i", 0.3572, 0, 0.929], ["Ni", "4i", 0.2233, 0, 0.1169]]}}, "notes_on_the_results": {"notes": ["The relaxed crystal is itself among the listed phases, one from Alexandria.", "No lower state came from starting with parallel or opposed spins."]}, "run_times": {"relaxation_and_ground_state": ["The learned potential PET-OMat, first guess at the structure, which DFT may not use (8 atoms): 8 s on 4 vCPUs (Intel Xeon).", "r²SCAN single point, 13 runs (8 atoms): from 17 s (160 k-points, light settings) to 51 s (160 k-points, spin-polarised, light settings) on 4 vCPUs (AMD EPYC), summing to 6.4 min.", "r²SCAN single point, 6 runs: from 13 s (8 atoms, 450 k-points) to 43 s (16 atoms, 96 k-points, spin-polarised, light settings) on 16 vCPUs (AMD EPYC), summing to 2.5 min.", "r²SCAN relaxation (8 atoms, 196 k-points, 6 steps): 17 s on 16 vCPUs (AMD EPYC).", "r²SCAN single point with band energies (8 atoms, 243 k-points, bands at 311 k-points): 17 s on 16 vCPUs (AMD EPYC).", "Together these used 76 vCPU-minutes."]}}